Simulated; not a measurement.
{"formula": "Fe11Ga13O32", "space_group": "P-1", "property": "refractive index and optical absorption", "method": {"name": "r²SCAN+U by independent particles, moved to HSE06's gap, without excitons, local fields, phonons or spin–orbit coupling", "program": "dft", "known_error": "We have no test on magnets, and in our tests on 54 other crystals with direct gaps over 1.2 eV, it missed the refractive index measured below the gap by 3% on average."}, "notes": ["In a magnet one shift for all transitions is crude, and those within an ion's own shell, which colour many such crystals, are missing.", "The onsets share the error of HSE06's gap. In our tests on 44 magnetic insulators of 3d metals, HSE06 missed the measured gap, mostly an edge of absorption, by 0.7 eV on average, and was usually too wide.", "Coordinates of k are in the reciprocal axes of the conventional cell.", "The remaining notes are on the crystal's structure and ground state.", "In our tests on oxides, the gap in r²SCAN with a U missed measured ones by 0.5 eV on average, and was about as often too wide as too narrow.", "r²SCAN+U can choose the wrong magnetic order, or give one to a crystal that really has none.", "With a U, an order of the d orbitals can distort a crystal far more than it really does."], "caution": "Some of these results are doubtful; see the notes after them.", "structure": {"cell": {"a": 5.838, "b": 5.885, "c": 19.864, "alpha": 82.14, "beta": 81.63, "gamma": 60.85}, "sites": [["Fe", "1a", 0, 0, 0], ["Fe", "2i", 0.1264, 0.1212, 0.1234], ["Fe", "2i", 0.1265, 0.6253, 0.6255], ["Fe", "2i", 0.3752, 0.8766, 0.8755], ["Fe", "2i", 0.3772, 0.8766, 0.3738], ["Fe", "2i", 0.3807, 0.3736, 0.3742], ["Ga", "1h", 0.5, 0.5, 0.5], ["Ga", "2i", 0.0922, 0.0954, 0.7231], ["Ga", "2i", 0.1274, 0.6223, 0.1241], ["Ga", "2i", 0.1481, 0.1625, 0.5282], ["Ga", "2i", 0.2514, 0.2519, 0.2489], ["Ga", "2i", 0.3363, 0.3557, 0.9708], ["Ga", "2i", 0.4061, 0.3998, 0.7806], ["O", "2i", 0.0442, 0.5605, 0.813], ["O", "2i", 0.0488, 0.0801, 0.818], ["O", "2i", 0.0602, 0.0837, 0.3089], ["O", "2i", 0.0639, 0.5513, 0.3109], ["O", "2i", 0.1675, 0.1976, 0.9374], ["O", "2i", 0.1797, 0.1894, 0.4337], ["O", "2i", 0.1827, 0.7021, 0.9397], ["O", "2i", 0.209, 0.6702, 0.4401], ["O", "2i", 0.3013, 0.3253, 0.066], ["O", "2i", 0.3061, 0.8029, 0.0619], ["O", "2i", 0.309, 0.8063, 0.5607], ["O", "2i", 0.3107, 0.3309, 0.5605], ["O", "2i", 0.4166, 0.4447, 0.1874], ["O", "2i", 0.4263, 0.4374, 0.686], ["O", "2i", 0.4282, 0.9543, 0.1909], ["O", "2i", 0.4505, 0.9188, 0.6928]], "relaxed_in": "r²SCAN+U (U = 2.5 eV on Fe)", "starting_structure": "a calculated one from the Materials Project"}, "values": {"refractive_index_at_long_wavelengths": 2.17, "electronic_permittivity": 4.7, "refractive_index_at_589_nm": 2.05, "refractive_index_at_589_nm_by_polarisation": {"at 13° from a": 1.9, "at 28° from c": 2.09, "at 41° from b": 2.16}, "birefringence_at_long_wavelengths": 0.259, "birefringence_at_589_nm": 0.261, "abbe_number": null, "onset_of_direct_absorption_at_1_per_μm_eV": 1.11, "onset_above_band_gap_eV": 0.07, "onset_of_direct_absorption_at_10_per_μm_eV": 1.31, "direct_absorption_at_589_nm_per_μm": 0.4, "efficiency_of_an_ideal_solar_cell_0.5_μm_thick_by_direct_absorption_percent": 25.1}, "ground_state": {"method": "r²SCAN+U", "program": "dft", "energy_above_hull_meV_per_atom": 16, "magnetic_order": "ferrimagnetic", "kind_of_order_is_decided_in_this_method": false}, "notes_on_the_results": {"notes": ["Every transition is moved up by 0.41 eV, which makes the least direct gap 1.08 eV, as in HSE06. The band gap in HSE06 is 1.04 eV, and without a phonon or the flip of a spin nothing is absorbed between the two.", "The transition across r²SCAN+U's least direct gap, at the zone-boundary point k = (0.5, 0, 0.5), is forbidden or nearly so: its Kane energy 2|p|²/m is under 0.01 eV. No transition at that point up to 3.0 eV higher has a mean Kane energy of 1 eV.", "Some polarisation reaches 1 per μm at 1.10 eV, and at 1.54 eV all of them do, a spread of 0.44 eV. The first polarisation lies at 7° from a and the last at 48° from b, 90° apart.", "Up to 8 eV, the mean ε₂, smoothed by 0.1 eV, has peaks of 2.9 at 1.3 eV and 0.59 at 2.6 eV.", "Light of 589 nm lies above the direct gap, so the index there is the real part of a complex one, which we haven't tested and which can change fast with the wavelength. The mean index rises by 0.1536 from 656 to 486 nm, for an Abbe number of 6.8, which doesn't count, since the crystal absorbs at or near those wavelengths.", "Sunlight (AM1.5G) offers 46.2 mA/cm² above the band gap of 1.04 eV, of which a film 500 nm thick on a mirror, with no reflection at its front, absorbs 36.8. With only the radiative loss of a perfect absorber with that gap, a film's efficiency would be 25.1%.", "The remaining notes are on the crystal's structure and ground state.", "The crystal's relaxation began in space group C2/m with 56 atoms in the primitive cell, and didn't keep that symmetry.", "The magnetic order is undecided, since the lowest states are too close to rank with confidence.", "The gap depends on the order: in r²SCAN+U and on the same k-points, another state, with a net moment of 47.0 μB per formula unit, has a gap that is 0.07 eV narrower."]}, "run_times": {"this_property": ["HSE06 single point with band energies, 2 runs (56 atoms, 16 k-points, bands at 4 k-points, spin-polarised): 4.0 to 5.4 min each on 32 vCPUs (AMD EPYC).", "PBEsol+U single point, 2 runs (56 atoms, 9 k-points, spin-polarised): 45 s to 2.4 min each on 4 vCPUs.", "PBEsol+U search for the lowest filling of the orbitals (56 atoms, 9 k-points, spin-polarised, light settings): 12 min on 4 vCPUs (Intel Xeon Platinum 8124M).", "r²SCAN+U single point with independent-particle optics (56 atoms, 84 k-points, 42-point k-mesh for the optics, 466 bands, k·p interpolation between the k-points, spin-polarised): 17 min on 16 vCPUs (Intel Xeon).", "r²SCAN+U single point with independent-particle optics (56 atoms, 84 k-points, 1 k-point for the optics, 123 empty bands, spin-polarised): 59 min on 16 vCPUs (Intel Xeon).", "Together these used 26 vCPU-hours."]}}